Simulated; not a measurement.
{"formula": "Gd2Ge2O7", "space_group": "P1", "property": "Bader charges", "method": {"name": "r²SCAN, with Bader's analysis of the density", "program": "our DFT code", "known_error": "In our tests on over 100 crystals, our DFT code's and VASP's mean charges of an element differed by 0.01 e in the median, and by about 0.3 e at most, in perchlorates, where our DFT code's match a calculation with all the electrons."}, "notes": ["Sites are numbered by element in the order of the structure's list, and are given only where an element's atoms differ by 0.05 e or more.", "A Bader charge is not an oxidation state: in a salt it's usually smaller, and in an alloy it also counts how the atoms share the space.", "Our own script averages the atoms' charges, and gives any maximum of the density on a bond between two like atoms of a non-metal or metalloid to those atoms.", "The remaining notes are on the crystal's structure and ground state.", "A crystal with this formula and space group has been made, but this one began from another, predicted structure, and needn't have the same arrangement of atoms.", "The gap in r²SCAN is typically 20 to 30% too narrow, by our tests.", "r²SCAN can choose the wrong magnetic order, or give one to a crystal that really has none."], "caution": "The crystal's structure or ground state is in some doubt; see the notes after the results.", "values": {"mean_charges_e": {"Gd": 2.25, "Ge": 2.44, "O": -1.34}, "charges_of_unlike_sites_e": {"Ge1": 2.4, "Ge2": 2.46, "Ge3": 2.47, "Ge4": 2.43, "O1": -1.33, "O2": -1.36, "O3": -1.36, "O4": -1.32, "O5": -1.33, "O6": -1.35, "O7": -1.31, "O8": -1.32, "O9": -1.34, "O10": -1.34, "O11": -1.32, "O12": -1.37, "O13": -1.36, "O14": -1.35}, "mean_basin_volumes_Å3": {"Gd": 14.4, "Ge": 7.8, "O": 14.2}}, "structure": {"cell": {"a": 6.749, "b": 6.846, "c": 6.899, "alpha": 64.54, "beta": 86.8, "gamma": 87.49}, "sites": [["Gd", "1a", 0, 0, 0], ["Gd", "1a", 0.0619, 0.5107, 0.4908], ["Gd", "1a", 0.3028, 0.9784, 0.4982], ["Gd", "1a", 0.5803, 0.4293, 0.8476], ["Ge", "1a", 0.1137, 0.4714, 0.9784], ["Ge", "1a", 0.4708, 0.8707, 0.0381], ["Ge", "1a", 0.5661, 0.4263, 0.353], ["Ge", "1a", 0.8062, 0.9903, 0.5044], ["O", "1a", 0.0229, 0.6132, 0.1231], ["O", "1a", 0.2539, 0.6055, 0.7328], ["O", "1a", 0.2586, 0.2361, 0.1087], ["O", "1a", 0.2902, 0.9591, 0.8509], ["O", "1a", 0.3412, 0.3245, 0.4805], ["O", "1a", 0.3596, 0.7835, 0.2957], ["O", "1a", 0.5656, 0.6052, 0.0761], ["O", "1a", 0.62, 0.8194, 0.6553], ["O", "1a", 0.6606, 0.054, 0.9663], ["O", "1a", 0.6686, 0.2043, 0.3033], ["O", "1a", 0.7151, 0.4824, 0.5148], ["O", "1a", 0.9253, 0.3816, 0.8667], ["O", "1a", 0.9734, 0.8768, 0.373], ["O", "1a", 0.978, 0.0956, 0.6153]], "relaxed_in": "r²SCAN", "starting_structure": "a calculated one from the Open Quantum Materials Database"}, "ground_state": {"method": "r²SCAN", "program": "our DFT code", "energy_above_hull_meV_per_atom": 15, "magnetic_order": "ferrimagnetic", "kind_of_order_is_decided_in_this_method": false}, "notes_on_the_results": {"notes": ["The remaining notes are on the crystal's structure and ground state.", "The crystal lies 15 meV per atom above another structure of this formula, one from OQMD in space group P4_12_12.", "The magnetic order is undecided, since the lowest states are too close to rank with confidence. Its opposed Gd moments are equal, as in an antiferromagnet, and it counts as ferrimagnetic only because no symmetry relates their sites."]}, "run_times": {"this_property": ["Our DFT code, r²SCAN single point with Bader charges (22 atoms, 180 k-points, spin-polarised): 2.7 min on 16 vCPUs (AMD EPYC)."]}}